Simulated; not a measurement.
{"formula": "Y4Rh7Bi6", "space_group": "Im-3m", "property": "electric field gradients and quadrupole couplings", "method": {"name": "r²SCAN", "program": "dft", "known_error": "In our tests on 74 crystals, 83 quadrupole couplings of various elements lay typically 10% from the measured ones, and within 25% four times in five, though small ones can be far off."}, "notes": ["The gradients are for atoms at rest. Vzz is the tensor's principal value of largest size. A coupling is the size of eQVzz/h, for the isotope's tabulated quadrupole moment Q (Stone, IAEA, INDC(NDS)-0833, 2021, and for Bi arXiv:2503.19488). A site's number counts its element's sites in the structure's order. The gradients are calculated with harder PAW data than usual, which can change the gradients at elements other than Bi by about a tenth.", "Spin–orbit coupling is left out, which can move the gradients at and beside Bi. In our tests it moved some heavy elements' by next to nothing, and Bi's in Bi₂Se₃ by over half."], "caution": "Some of these results are doubtful; see the notes after them.", "structure": {"cell": {"a": 8.932}, "sites": [["Y", "8c", 0.25, 0.25, 0.25], ["Rh", "2a", 0, 0, 0], ["Rh", "12d", 0.25, 0, 0.5], ["Bi", "12e", 0.3151, 0, 0]], "relaxed_in": "r²SCAN", "starting_structure": "a guess, made by putting other elements into a known structure and scaling its cell"}, "values": {"sites": {"Y": {"Vzz_1e21_V_per_m2": 11.8, "asymmetry": 0.0}, "Rh1": {"Vzz_1e21_V_per_m2": 0.0}, "Rh2": {"Vzz_1e21_V_per_m2": -0.23, "asymmetry": 0.0}, "Bi": {"Vzz_1e21_V_per_m2": 20.2, "asymmetry": 0.0, "Vzz_axis": "along ⟨100⟩ (towards a neighbouring Rh)", "isotope": "209Bi", "quadrupole_coupling_size_MHz": 206, "highest_NQR_line_MHz": 34.4}}}, "ground_state": {"method": "r²SCAN", "program": "dft", "energy_above_hull_meV_per_atom": 6, "magnetic_order": "none"}, "notes_on_the_results": {"notes": ["Among the atoms of Bi, Vzz lies along 3 different directions.", "By Löwdin's projections, Bi's p orbital along the axis of Vzz holds 1.08 electrons, and the two across it 1.19 each on average. These counts move charge from anions to cations, so they compare only between sites with like neighbours, and to about 0.03 electron. In our tests an imbalance of under 0.2 electron followed the gradient poorly.", "At Y and Rh2, a coarser mesh of k-points may change the gradient by up to a quarter, or by 0.04 × 10²¹ V/m² where it is small."]}, "run_times": {"this_property": ["r²SCAN single point with electric field gradients (17 atoms, 500 k-points, 800 eV cutoff): 34 s on 16 vCPUs (Intel Xeon).", "r²SCAN single point with electric field gradients (17 atoms, 7×7×7 k-mesh, 800 eV cutoff): 66 s on 4 vCPUs (Intel Xeon).", "r²SCAN single point (17 atoms, 7×7×7 k-mesh): 57 s on 4 vCPUs (Intel Xeon).", "Together these used 17 vCPU-minutes."]}}